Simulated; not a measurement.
{"formula": "LaNiAs", "space_group": "P-6m2", "property": "relaxed structure and formation energy", "method": {"name": "r²SCAN", "program": "dft", "known_error": "On compounds other than oxides and halides in our tests, it missed measured formation enthalpies by 0.06 eV per atom and volumes by 1.6% on average. Its competing phases and elements may have used any of our builds. Put on one zero, their energies agreed within 0.13 meV per atom in nine of ten, but about one magnetic run in fifty ended in another state."}, "notes": ["A learned potential took the relaxation's first steps, and DFT finished it. No distortion of lower symmetry was looked for, except any that an order of spins or orbitals brings, so the crystal may be unstable against one.", "The hull is built from a list of measured and predicted phases of these elements, in the same method. Most of those were relaxed by a learned potential and then loosely by DFT, which in a few left the potential's cell as it was.", "In our tests the cohesive energies of 22 transition metals missed by 0.4 eV per atom on average, and a compound carries its elements' errors in proportion.", "The states at the Fermi level are averaged over about 0.1 eV.", "The formation energy is relative to double hcp La, ferromagnetic fcc Ni and black As (not its usual form).", "The relaxed crystal is itself among the listed phases, one from the Materials Project."], "values": {"formation_energy_eV_per_atom": -1.163, "energy_above_hull_meV_per_atom": 62, "cohesive_energy_eV_per_atom": 4.98, "band_gap_eV": 0.0, "states_at_fermi_level_per_eV_per_atom": 0.44, "unenhanced_sommerfeld_coefficient_mJ_per_K2_per_mol_of_atoms": 1.03, "density_g_per_cm3": 7.33, "volume_Å3_per_atom": 20.57, "magnetic_order": "none", "dimensions_of_bonding": 3, "is_polar": false, "nearest_neighbours_Å": {"Ni–As": 2.4, "La–As": 3.16}, "neighbours": {"La": "6 As at 3.16 Å and 6 Ni at 3.16 Å [LaAs₆ trigonal prism]", "Ni": "3 As at 2.40 Å and 6 La at 3.16 Å [NiAs₃ trigonal plane]", "As": "3 Ni at 2.40 Å and 6 La at 3.16 Å"}, "lowest_mixture_of_other_formulas": [{"formula": "LaAs", "space_group": "Fm-3m", "share_of_atoms": 0.667, "formation_energy_eV_per_atom": -1.838, "structure_is_from": "the Materials Project"}, {"formula": "Ni", "share_of_atoms": 0.333}], "energy_above_that_mixture_meV_per_atom": 62}, "structure": {"cell": {"a": 4.157, "c": 4.125}, "sites": [["La", "1a", 0, 0, 0], ["Ni", "1d", "1/3", "2/3", 0.5], ["As", "1f", "2/3", "1/3", 0.5]], "relaxed_in": "r²SCAN", "before_relaxation": {"source": "a calculated one from the Alexandria database", "space_group": "P-6m2", "cell": {"a": 4.183, "c": 4.108}, "sites": [["La", "1a", 0, 0, 0], ["Ni", "1d", "1/3", "2/3", 0.5], ["As", "1f", "2/3", "1/3", 0.5]]}}, "notes_on_the_results": {"notes": ["Through its 6 As, La shares faces with 2 La, edges with 6 La and 6 Ni, and corners with 12 La (La–As–La 135°) and 6 Ni. Through its 3 As, Ni shares edges with 6 La, and corners with 6 La and 6 Ni (Ni–As–Ni 120°).", "Another structure of this formula, one built by analogy with a form of LaPdAs, in space group P6_3/mmc, lies 15 meV per atom below the crystal. That structure has a formation energy of −1.178 eV per atom and 20.6 Å³ per atom, and is listed with 6 atoms in its primitive cell. On its own mesh of k-points, that structure's gap is zero in r²SCAN.", "No lower state came from starting with parallel or opposed spins."]}, "run_times": {"relaxation_and_ground_state": ["The learned potential PET-OMat, first guess at the structure, which DFT may not use (3 atoms): 9 s on 4 vCPUs (Intel Xeon).", "r²SCAN single point, 11 runs: from 8 s (3 atoms, 810 k-points, light settings) to 34 s (6 atoms, 450 k-points, spin-polarised, light settings) on 4 vCPUs (Intel Xeon), summing to 2.9 min.", "r²SCAN relaxation (3 atoms, 9×9×9 k-mesh, 5 steps): 16 s on 4 vCPUs (Intel Xeon).", "r²SCAN relaxation (3 atoms, 16×16×16 k-mesh, 4 steps): 12 s on 16 vCPUs (Intel Xeon).", "r²SCAN single point with band energies (3 atoms, 10×10×10 k-mesh, bands at 278 k-points): 18 s on 4 vCPUs (Intel Xeon).", "Together these used 18 vCPU-minutes."]}}